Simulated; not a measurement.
{"formula": "KSrBeCl5", "space_group": "C2/c", "property": "refractive index and optical absorption", "method": {"name": "r²SCAN+rVV10 by independent particles, moved to HSE06's gap, without excitons, local fields, phonons or spin–orbit coupling", "program": "dft", "known_error": "In our tests on 54 crystals with direct gaps over 1.2 eV, it missed the refractive index measured below the gap by 3% on average, while Abbe numbers were about a quarter too high, and absorption near the edge was often only half the measured."}, "notes": ["The onsets rest on HSE06's gap, which is too narrow in such halides, and leave out excitons, which lower a real edge and so take back part of that error. In our tests on five, that gap lay from 1.5 eV under the measured edge of absorption to 0.3 above it.", "The remaining notes are on the crystal's structure and ground state.", "The gap of a halide in r²SCAN+rVV10 is typically 25 to 35% too narrow, by our tests."], "structure": {"cell": {"a": 8.732, "b": 11.717, "c": 9.688, "beta": 112.86}, "sites": [["K", "4e", 0, 0.3624, 0.25], ["Sr", "4a", 0, 0, 0], ["Be", "4e", 0, 0.6878, 0.25], ["Cl", "4e", 0, 0.1106, 0.25], ["Cl", "8f", 0.1274, 0.2132, 0.6581], ["Cl", "8f", 0.1567, 0.4139, 0.9184]], "relaxed_in": "r²SCAN+rVV10", "starting_structure": "a calculated one from the Alexandria database"}, "values": {"refractive_index_at_long_wavelengths": 1.6, "electronic_permittivity": 2.57, "refractive_index_at_589_nm": 1.62, "refractive_index_at_589_nm_by_polarisation": {"at 10° from a": 1.61, "at 13° from c": 1.62, "along b": 1.63}, "birefringence_at_long_wavelengths": 0.015, "birefringence_at_589_nm": 0.016, "abbe_number": 51, "onset_of_direct_absorption_at_1_per_μm_eV": 7.02, "onset_above_band_gap_eV": 0.23, "onset_of_direct_absorption_at_10_per_μm_eV": 7.62, "direct_absorption_at_589_nm_per_μm": 0, "efficiency_of_an_ideal_solar_cell_0.5_μm_thick_by_direct_absorption_percent": 0.0}, "ground_state": {"method": "r²SCAN+rVV10", "program": "dft", "energy_above_hull_meV_per_atom": 77, "magnetic_order": "none"}, "notes_on_the_results": {"notes": ["Every transition is moved up by 0.78 eV, which makes the least direct gap 6.80 eV, as in HSE06. That is also its band gap.", "The transition across r²SCAN+rVV10's least direct gap, at Γ, is allowed: its Kane energy 2|p|²/m is 1.13 eV, as a mean over polarisations.", "Some polarisation reaches 1 per μm at 6.83 eV, and at 7.14 eV all of them do, a spread of 0.31 eV. The first polarisation lies at 10° from a and the last along b, 90° apart.", "Up to 14 eV, the mean ε₂, smoothed by 0.1 eV, has peaks of 3.3 at 8.8 eV and 3.8 at 10.4 eV."]}, "run_times": {"this_property": ["HSE06 single point with band energies (16 atoms, 18 k-points, bands at 4 k-points): 23 s on 16 vCPUs (Intel Xeon).", "r²SCAN+rVV10 single point with independent-particle optics (16 atoms, 45 k-points, 154 bands, k·p interpolation between the k-points): 2.1 min on 4 vCPUs (Intel Xeon).", "r²SCAN+rVV10 single point with independent-particle optics (16 atoms, 45 k-points, 1 k-point for the optics, 61 empty bands): 12 s on 16 vCPUs (Intel Xeon).", "Together these used 18 vCPU-minutes."]}}